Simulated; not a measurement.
{"formula": "CaNiTi2O6", "space_group": "C2/c", "property": "orbital make-up of the electronic states", "method": {"name": "r²SCAN+U (U = 2.4 eV on Ni and 1.4 eV on Ti), with Löwdin's projections of the states", "program": "our DFT code", "known_error": "In our tests on eleven compounds of Cr to Ni, VASP's U, which acts on other orbitals than our DFT code's, gave the d states 1 to 9 points more of the valence edge, in one made the lowest empty state another band's, and moved the d states' centre up by up to 0.4 eV and the anion's p down by up to 0.6 in the five where those were compared, while another choice of orbitals often changes a share by 10 to 60% of itself."}, "notes": ["Our DFT code projects the states on free atoms' orbitals, made orthogonal by Löwdin's method, and our own script averages over energy, so counts and shares are approximate.", "A shell's centre is the mean energy of the middle 80% of its filled states, over all its element's atoms, and its marks are the means around their 10% and 90% points. Its count includes its share of the bonds, so a formally empty shell has one too.", "What a shell has below the lowest energy that is counted, as in the 2s bands of N, O and F, is left out, so its count can be short.", "Energies are from the valence-band top, and states are counted down to −12 eV. A shell may have gaps between its marks, so its centre is a mean and needn't be a level. Weight in a distant band can pull a mark far out, and the centre too.", "The U lowers the filled states of the shell that it acts on and raises the empty ones, so these figures depend on its size.", "The shares of the highest filled and the lowest empty state are means over any states that are degenerate with them. Those within 0.3 eV can differ, since a flatter band nearby can outweigh that state.", "The rest of the states lies in shells that aren't named, such as most elements' outer s, or in no orbital, as between the atoms. Most metals' empty p shells aren't projected on, so their neighbours' counts and shares take in part of that weight.", "The empty d shell of Ca is projected on for the shares, and not for the counts.", "The d shell of Ca is wide enough to take in part of the neighbours' states, so its weight in the filled states can be too high.", "The remaining notes are on the crystal's structure and ground state.", "In our tests on oxides of divalent Mn or Ni, the gap in r²SCAN with a U was mostly too narrow, by up to 1.8 eV.", "r²SCAN+U can choose the wrong magnetic order, or give one to a crystal that really has none."], "caution": "The crystal's structure or ground state is in some doubt; see the notes after the results.", "values": {"filled_shells": {"Ni 3d": {"electrons_per_atom": 8.2, "centre_eV": -2.59, "lower_mark_eV": -5.1, "upper_mark_eV": -0.7}, "Ti 3d": {"electrons_per_atom": 2.0, "centre_eV": -3.5, "lower_mark_eV": -4.7, "upper_mark_eV": -1.7}, "O 2p": {"electrons_per_atom": 5.0, "centre_eV": -2.81, "lower_mark_eV": -4.6, "upper_mark_eV": -1.0}}, "shares_within_0.3_eV_of_the_valence_band_top_percent": {"O 2p": 70, "Ni 3d": 23, "Ti 3d": 4, "Ca 3d": 1, "the rest": 3}, "shares_within_0.3_eV_of_the_conduction_band_bottom_percent": {"Ti 3d": 80, "O 2p": 11, "Ni 3d": 5, "Ca 3d": 1, "the rest": 3}, "shares_of_the_highest_filled_state_percent": {"O 2p": 73, "Ni 3d": 21, "Ti 3d": 3, "the rest": 2}, "shares_of_the_lowest_empty_state_percent": {"Ti 3d": 86, "O 2p": 11, "the rest": 3}, "other_spins_edge_below_the_valence_band_top_eV": 0.41, "other_spins_edge_above_the_conduction_band_bottom_eV": 0.02, "top_and_bottom_have_opposite_spins": false}, "structure": {"cell": {"a": 10.968, "b": 8.862, "c": 5.397, "beta": 113.33}, "sites": [["Ca", "4e", 0, 0.1874, 0.25], ["Ni", "4e", 0, 0.5726, 0.25], ["Ti", "8f", 0.2311, 0.103, 0.8646], ["O", "8f", 0.1048, 0.4045, 0.1596], ["O", "8f", 0.1373, 0.0046, 0.0466], ["O", "8f", 0.1532, 0.2822, 0.7548]], "relaxed_in": "r²SCAN+U (U = 2.4 eV on Ni and 1.4 eV on Ti)", "starting_structure": "a calculated one from the Open Quantum Materials Database"}, "ground_state": {"method": "r²SCAN+U", "program": "our DFT code", "energy_above_hull_meV_per_atom": 63, "magnetic_order": "ferromagnetic", "kind_of_order_is_decided_in_this_method": false}, "notes_on_the_results": {"notes": ["The remaining notes are on the crystal's structure and ground state.", "The crystal's relaxation moved far from the starting structure.", "The magnetic order is undecided, since the lowest states are too close to rank with confidence."]}, "run_times": {"this_property": ["Our DFT code, r²SCAN+U single point with density of states, 2 runs (20 atoms, 80 k-points, 891-point k-mesh for the density of states, spin-polarised): 77 to 81 s each on 16 vCPUs (AMD EPYC).", "Of these, the runs added for the analysis of the shells (methods run: r²SCAN+U) used 21 vCPU-minutes.", "Of these, the runs added for the analysis of the band edges (methods run: r²SCAN+U) used 22 vCPU-minutes.", "A calculation may also rest on runs that weren't added for it."]}}